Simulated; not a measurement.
{"formula": "MgB2", "space_group": "P6/mmm", "property": "sound speeds, the Debye temperature, and rough estimates of the thermal conductivity", "method": {"name": "Christoffel's equation for sound, starting from the crystal as relaxed in PBEsol", "program": "dft", "run_in": "PBEsol", "by_quantity": ["Debye temperature, longitudinal speed of sound, transverse speed of sound: PBEsol, from the elastic constants"], "in_general": "The elastic constants, from strained cells in the ground state's own method, give the speeds and the Debye temperature. Cahill's model gives the conductivity of a glass, and Slack's formula a rough one for the crystal, with no scattering calculated and the anharmonicity guessed from Poisson's ratio. In our test on 51 measured crystals, with r²SCAN's elastic constants, Slack's was typically off by a factor of 2.6, either way. The ground state's own program gives the stresses. Our own scripts fit the elastic constants to them, and apply the published formulas."}, "structure": {"cell": {"a": 3.063, "c": 3.499}, "sites": [["Mg", "1a", 0, 0, 0], ["B", "2d", "1/3", "2/3", 0.5]], "relaxed_in": "PBEsol", "starting_structure": "a measured one from the Crystallography Open Database"}, "values": {"longitudinal_sound_speed_of_a_polycrystal_in_km/s": 10.84, "shear_sound_speed_of_a_polycrystal_in_km/s": 6.76, "Debye_mean_of_the_sound_speeds_in_km/s": 7.27, "highest_sound_speed_in_any_direction_in_km/s": 12.68, "lowest_sound_speed_in_any_direction_in_km/s": 5.3, "acoustic_impedance_of_a_polycrystal_in_MRayl": 29.1, "Debye_temperature_from_the_elastic_constants_in_K": 1023, "least_lattice_thermal_conductivity_at_300_K_by_Cahill's_model_in_W/(m_K)": 1.75, "lattice_thermal_conductivity_at_300_K_by_Slack's_formula_in_W/(m_K)": null}, "notes_on_the_results": {"notes": ["Sound, from the elastic constants by the DFT code's PBEsol: in a polycrystal 10.84 km/s lengthwise and 6.76 in shear, from a bulk modulus of 152 GPa, a shear modulus of 123 GPa and a density of 2.68 g/cm³. Its acoustic impedance is 29.1 MRayl.", "The three waves' speeds in km/s are 12.68, 8.30 and 5.30 along a; 9.97, 5.30 and 5.30 along c. Over all directions they range from 5.30 to 12.68.", "Debye temperature: 1023 K, from a mean speed of 7.27 km/s, which is over the single crystal's directions and weights the slowest waves most.", "Cahill's model gives 1.75 W/(m K) at 300 K for the conductivity that its lattice would have as a glass, which is roughly the least that it could have.", "In PBEsol it is a metal, whose electrons carry and scatter heat, so Slack's estimate is left out."]}, "run_times": {"this_calculation": ["PBEsol relaxation in a fixed cell for the elastic constants, 2 runs (3 atoms, 12,096 k-points, 1 step): 3 s each on 4 vCPUs (Intel Xeon).", "PBEsol relaxation in a fixed cell for the elastic constants, 2 runs (3 atoms, 12,096 k-points): 8 s (3 steps) and 15 s (4 steps) on 16 vCPUs.", "Together these used 6.5 vCPU-minutes."]}}